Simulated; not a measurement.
{"film": "amorphous In–Ga–Zn oxide (In:Ga:Zn = 1:3:2)", "defect": "a proton", "series": "Protons in whole cells of amorphous In–Ga–Zn oxides, from film to film", "method": "Plane-wave PAW DFT in our DFT code, at the one k-point (¼, ¼, ¼) and at the film's own fixed lattice. r²SCAN found the structures, with the middle of a smooth cutoff at 330 eV in the searches and then at 540 eV. HSE06, DD-PBE0 and HISS are single points at those structures, at 510 eV. DD-PBE0 has 1/ε∞ = 0.294 of exact exchange, by the film's calculated ε∞, and HISS is a double range-separated hybrid. An even number of electrons was relaxed without spin, and then tested for a lower magnetic state in r²SCAN, but not in the hybrids. \"HSE06, relaxed\" has each structure converged again in HSE06. The search alone was at the k-point (½, ½, ½). A site is named by the metals about its O in the perfect film. The proton was relaxed from three starts on every O, and from more on the lower ones, with no anneal of the film. The hydride was relaxed in holes throughout the cell, and again about the lowest. A minimum or a hop wasn't kept if its atoms that move over 0.5 Å are 20 or more, and form a chain across the cell, and so join their own images. A glass can relax for good when it's disturbed. So at low or limiting minima the defect was undone and the film relaxed, and any gain of over 0.05 eV was added back there, and at each minimum that is nearer to that film than to the first. That test can miss a gain, so a low site may still owe some of its depth to one. It can also find a gain that a form hadn't taken, which puts that form too high. At −1, H was also searched throughout the cell as a hydroxyl beside two electrons that metals trap, mostly by drawing two metals together as the O between them made way. That search was at (¼, ¼, ¼), and passed over any form whose undoing left the glass itself lower. Each such form has its own correction for images. It had no hops, so how fast it arises is unknown. Hops between those minima were then tried in rounds, the likeliest to carry the flow first, by nudged elastic bands or from guessed saddles, and each saddle was converged and relaxed down both sides. It gets the lesser of their gains, and lies no lower than either. A converged elastic band also joins its own ends, at its top, and a low one that failed to was run longer, with twice the images. A band can step over a narrow saddle or a gain, or pass through a minimum or a hop that spans the cell, and so may join its ends too low. The search paired only minima whose O lie within 3.5 Å in the perfect film, and tried at most two hops between two O. But the film can shift two O together, so a last stage also allowed pairs whose O lie further apart, and any hop that was guessed to be low. It tried those that were likely to lower the way across, in up to six rounds. The long-range barrier is the top of the lowest way that was found from a site to its own periodic image, over the cell's lowest site, without the zero-point energy. The diffusivity D is that of one defect in equilibrium on the whole periodic network, as the mean of three axes. The search aims at the lowest way in any direction, so D is often that of one channel, which repeats from cell to cell. Rates are from harmonic transition-state theory with quantum modes and no thermal expansion, times Skodje and Truhlar's tunnelling factor for a parabolic barrier. A prefactor is one saddle's rate divided by exp(−barrier/kT), so it includes the zero-point energy, which the barrier leaves out. Every method's rate has r²SCAN's prefactor, in which any other mode within 15 cm⁻¹ of zero counts as 15. The modes are the whole cell's, at the search's settings. A site's share of the time includes its vibrations' free energy, and a rate from the lowest site counts only for that site's share. Only the sites and saddles that matter most were converged at 540 eV, and have their own hybrids and modes. The rest keep the search's energies, moved as those moved on average, though a hybrid can reorder them by a few tenths of an eV. A linear fit of ours, of the hybrids' energies to interatomic distances, then picked any further minima of charge +1 that a hybrid might put under the lowest, and up to three of those were converged too. One was passed over if it lay in another relaxed film, or if its own or a neighbour's undoing showed a gain in r²SCAN, or by that fit one of over half its depth in a hybrid. No value is the fit's. It also picked saddles to converge, where their assumed heights made a hybrid's way across seem too low or too high. A step's free energy is never taken as lower than that of either end. Where unconverged minima more than halved D in that way, the weightiest were converged too. A missed hop would make D too low, and a missed deeper site too high. A real film also has rarer and deeper sites than one cell, and other defects that trap, so fewer defects should move more slowly there. A formation energy has the Fermi level at the same method's conduction edge, with the atoms at rest, counts O from ½O₂ and H from ½H₂, and has Kumagai and Oba's correction for a charge's images, as the mean over the cell's converged structures at that charge. The level is the Fermi level at which the lowest forms that were found at the two charges tie, wherever they lie in the cell. It's counted from that edge, so one in the gap is negative. D at the edge is for the Fermi level at the conduction edge, if the proton freely becomes the cell's lowest hydride or, where that was searched, its lowest hydroxyl beside two trapped electrons, which are assumed not to move. It counts H's own three modes in each. A hydride can in fact hop, which may raise it by several decades where the (+1/−1) level is in the gap, while a lower form at −1 would lower it. In, Ga and Zn count as bonded to O within 2.65, 2.35 and 2.5 Å, and to H within 2.45, 2.2 and 2.25. A bond to O is broken or made if it passes that by 0.15 Å on both sides.", "film's_making": "The film is modelled by 8 cubic, periodic and stoichiometric cells of 168 atoms, with no surface and no hydrogen of their own. A learned potential cooled each from a melt, at 10 K/ps from 1,900 to 700 K, at no pressure. r²SCAN relaxed the cells to zero pressure, though a cube keeps a shear stress of about 1 GPa, and aged them: it put a vacancy (neutral, and +2) or a proton at each O, or a hydride beside each metal atom, relaxed, undid that and relaxed again, and kept any form that was over 0.04 eV lower with no O–O or metal–metal bond. A wider search can still find lower ones. A sputtered or ALD film isn't made so, and its structure may differ.", "known_errors": "In six cells of different compositions, r²SCAN's search went on with more starts at every O and about 70% more hops, but within its limits on which minima it pairs. That moved the barrier by at most 0.04 eV (3%), and D at 300 °C by at most 0.4 of a decade. An anneal by a learned potential, of 32 ps at up to 900 K, then led to a deeper site in two, by 0.12 and 0.18 eV (9 and 15% of the barrier, and about a decade in D), or in all six, by up to 0.5, if changes that span the cell count. In 14 cells the lowest site and the two weightiest saddles were converged again in a cell eight times as large, in r²SCAN at the lower cutoff and with no new search. The heights of 27 saddles moved by 0.12 eV (root mean square; 9% of the mean barrier), and by up to 0.3, while 1 didn't converge. None of those cells was of lowered density. Some of a site's depth in a hybrid may be a gain of the film's that r²SCAN lacks. The remaining tests were of single hops in such films. At the full cutoff and with opposite finite differences, 12 hops' r²SCAN prefactors moved by 0.08 of a decade (root mean square; 20%), but the harmonic approximation itself wasn't tested. At the same structures, 31 r²SCAN barriers differed in VASP by 0.05 eV (root mean square; 6%). Against the RPA at the same structures, 36 barriers of defects with H were on average 12% lower in r²SCAN, and 7 to 8% in HSE06 and DD-PBE0, while HISS's scattered by 12%. For 24 of bare vacancies, the root mean square difference was 5% in HSE06 and DD-PBE0, 10% in r²SCAN and 14% in HISS.", "lab_check": "For H⁺ in crystalline In₂O₃, HSE06's diffusivity at 450 °C was 6 times the measured one, within our bar of 30 times, but its activation energy was 44% (0.21 eV) too high, which misses our bar of 25%. In amorphous InGaZnO₄, HSE06's diffusivity (a geometric mean of eight cells) was off from four measured ones by a factor of 12 (from the logarithms' root mean square), within the bar of 30, being about 12 times too low at 100 °C and 19 times too high at 400. Its activation energy was 54% (0.44 eV) over the slope through those four, which misses the bar of 25%, and the other methods' were 46 to 68% over. The search was widened after the first comparison, in which HSE06 had a factor of 14 and 61%. The four are from one study, by way of a later paper's figure, of films rich in H whose ratio we took to be 1:1:1, and don't lie on one line: deuterium's slope up to 200 °C is 0.89 eV, and H's from 300 °C is 1.29. In crystalline ZnO, where we set no bar as measured slopes disagree, HSE06's diffusivity at 300 °C was about 85 times two measured ones, which traps may lower. Models of films' anneals and transistors' drift that were built on like calculations have missed their tests against measurements.", "cell": {"name": "cell 5", "atoms": "In12 Ga36 Zn24 O96", "side_Å": 12.89, "film's_density_g/cm³": 5.48, "defects_per_cm³": "5e+20"}, "search": "432 relaxations and 366 tried hops (6 of them in the last stage) gave 319 minima and 293 saddles that were kept. Of those, 4 sites and 13 tops were converged at 540 eV and kept, which in r²SCAN at 300 °C have 100% of the defect's time and 65% of the resistance. The main ones are given.", "lowest_sites": [{"site": "O 140 (Ga2)", "hydrogen": [{"nearest_O_Å": 0.968, "next_O_Å": 2.25, "between_those_O_Å": 3.2, "nearest_O's_metals": "Ga at 1.88 Å (5 O), In at 2.59 Å (6 O)", "Bader_charge_e": 0.57}], "film's_change": {"furthest_move": "Ga by 1.34 Å", "move_over_0.5_Å": "1 Ga and 2 O", "bonds_broken": "1 In–O and 1 Ga–O", "bonds_made": "2 Ga–O"}, "over_the_lowest_eV": {"r²SCAN": 0.0, "HSE06": 0.0, "DD-PBE0": 0.0, "HISS": 0.0, "HSE06, relaxed": 0.0}, "share_of_the_defect's_time_in_r²SCAN": {"100 °C": "100%", "400 °C": "99%"}}, {"site": "O 114 (In2Ga)", "hydrogen": [{"nearest_O_Å": 0.98, "next_O_Å": 2.0, "between_those_O_Å": 2.98, "nearest_O's_metals": "Ga at 1.92 Å (5 O), In at 2.18 Å (5 O)", "Bader_charge_e": 0.61}], "film's_change": {"furthest_move": "O by 0.59 Å", "move_over_0.5_Å": "1 O", "bonds_broken": "1 In–O", "bonds_made": "1 Ga–O"}, "over_the_lowest_eV": {"r²SCAN": 0.27, "HSE06": 0.25, "DD-PBE0": 0.27, "HISS": 0.3, "HSE06, relaxed": 0.24}, "share_of_the_defect's_time_in_r²SCAN": {"100 °C": "0%", "400 °C": "0%"}}], "lowest_way_across_in_r²SCAN": {"steps": 19, "sites": "O 102 (Ga2Zn), O 90 (InGaZn), O 111 (InZn2), O 105 (In2Zn), O 157 (GaZn3), O 120 (GaZn3), O 155 (Ga2Zn), O 93 (Ga2Zn), O 162 (Ga2Zn), O 102 (Ga2Zn)"}, "limiting_steps": [{"step": "the proton moves to another O", "top": "a saddle", "sites": ["Ga2Zn", "Ga2Zn"], "H_moves_Å": 2.19, "film's_change": {"furthest_move": "Ga by 0.37 Å", "bonds_broken": "1 Ga–O"}, "hydrogen": [{"nearest_O_Å": 1.134, "next_O_Å": 1.38, "between_those_O_Å": 2.5, "nearest_O's_metals": "Ga at 1.93 Å (4 O), Ga at 1.94 Å (4 O), Zn at 2.15 Å (4 O)", "Bader_charge_e": 0.62}], "atoms_within_3.5_Å_of_the_moving_H_xyz": "H 0.00 0.00 0.00; O 0.14 -1.01 -0.49; O 0.09 1.29 0.46; Ga 1.55 -0.20 -1.55; Zn -1.99 -1.12 -0.73; Zn -1.19 0.75 1.97; Ga 1.81 0.72 1.46; O 0.50 -0.20 2.46; O -2.48 -0.06 0.73; O 0.50 1.05 -2.41; O 2.69 0.19 -0.18; Ga 0.23 -2.80 0.22; Ga -0.25 3.04 -0.17", "imaginary_wavenumber_cm⁻¹": 592, "over_the_lowest_site_eV": {"r²SCAN": 1.48, "HSE06": 1.53, "DD-PBE0": 1.56, "HISS": 1.64, "HSE06, relaxed": 1.53}, "prefactor_from_r²SCAN's_lowest_site_THz": {"100 °C": 40.0, "200 °C": 22.0, "300 °C": 14.0, "400 °C": 11.0}, "share_of_the_network's_resistance_in_r²SCAN": {"100 °C": "19%", "400 °C": "7%"}, "sets_the_barrier_in": ["r²SCAN"]}, {"step": "the proton moves to another O, with its O–H bond whole at the top", "top": "a saddle", "sites": ["InGaZn2", "InGaZn"], "H_moves_Å": 3.15, "film's_change": {"furthest_move": "O by 0.73 Å", "move_over_0.5_Å": "1 O and 1 Zn", "bonds_broken": "1 Zn–O", "bonds_made": "1 In–O and 1 Zn–O"}, "hydrogen": [{"nearest_O_Å": 0.972, "next_O_Å": 2.36, "between_those_O_Å": 2.96, "nearest_O's_metals": "Ga at 1.99 Å (4 O), Zn at 2.19 Å (4 O), In at 2.22 Å (5 O)", "Bader_charge_e": 0.58}], "atoms_within_3.5_Å_of_the_moving_H_xyz": "H 0.00 0.00 0.00; O 0.15 0.63 0.73; Ga -0.22 2.14 -0.50; In 0.90 -1.20 1.74; O -0.47 -2.26 0.51; O 2.43 -0.46 -0.53; O -0.37 -0.96 -2.32; O -1.86 1.59 -0.88; Ga -1.13 -2.18 -1.14; Zn 1.77 0.38 -2.16; O 0.78 2.05 -1.98; Zn 1.29 1.91 2.10; In -2.25 0.29 -2.42; O -2.79 -1.44 -1.22", "imaginary_wavenumber_cm⁻¹": 451, "over_the_lowest_site_eV": {"r²SCAN": 1.5, "HSE06": 1.5, "DD-PBE0": 1.49, "HISS": 1.5, "HSE06, relaxed": 1.49}, "prefactor_from_r²SCAN's_lowest_site_THz": {"100 °C": 24.0, "200 °C": 24.0, "300 °C": 24.0, "400 °C": 24.0}, "share_of_the_network's_resistance_in_r²SCAN": {"100 °C": "17%", "400 °C": "14%"}, "sets_the_barrier_in": ["DD-PBE0"]}, {"step": "the proton turns on its O", "top": "a saddle", "sites": ["Ga2Zn"], "H_moves_Å": 1.72, "film's_change": {"furthest_move": "Ga by 1.03 Å", "move_over_0.5_Å": "2 Ga and 1 Zn", "bonds_broken": "2 Ga–O and 1 Zn–O", "bonds_made": "2 Ga–O and 2 Zn–O"}, "hydrogen": [{"nearest_O_Å": 0.984, "next_O_Å": 1.92, "between_those_O_Å": 2.64, "nearest_O's_metals": "Ga at 1.87 Å (4 O), Ga at 1.90 Å (4 O)", "Bader_charge_e": 0.63}], "atoms_within_3.5_Å_of_the_moving_H_xyz": "H 0.00 0.00 0.00; O -0.53 0.32 0.76; O 1.18 1.02 -1.12; Ga 0.02 2.13 0.60; Ga -0.82 -1.12 1.91; O -0.90 -2.47 0.74; Ga 0.42 1.18 -2.77; O 2.43 -1.15 1.43; O -1.43 0.96 -2.53; O 1.54 2.14 1.62; O 1.39 -2.46 -1.33; O -0.83 2.99 -0.77; Zn 2.89 0.70 1.56; O -3.31 -0.71 -0.21; O -1.24 -2.09 -2.37; Zn 3.02 0.63 -1.60", "imaginary_wavenumber_cm⁻¹": 54, "over_the_lowest_site_eV": {"r²SCAN": 1.51, "HSE06": 1.57, "DD-PBE0": 1.6, "HISS": 1.64, "HSE06, relaxed": 1.58}, "prefactor_from_r²SCAN's_lowest_site_THz": {"100 °C": 76.0, "200 °C": 75.0, "300 °C": 74.0, "400 °C": 73.0}, "share_of_the_network's_resistance_in_r²SCAN": {"100 °C": "10%", "400 °C": "5%"}}, {"step": "the proton moves to another O", "top": "a saddle", "sites": ["Ga2", "Ga2Zn"], "H_moves_Å": 2.75, "film's_change": {"furthest_move": "O by 0.83 Å", "move_over_0.5_Å": "1 O and 1 Ga", "bonds_broken": "1 Ga–O", "bonds_made": "2 Ga–O"}, "hydrogen": [{"nearest_O_Å": 1.154, "next_O_Å": 1.31, "between_those_O_Å": 2.41, "nearest_O's_metals": "Ga at 1.89 Å (5 O), Ga at 1.92 Å (4 O)", "Bader_charge_e": 0.58}], "atoms_within_3.5_Å_of_the_moving_H_xyz": "H 0.00 0.00 0.00; O 1.05 0.05 0.47; O -0.93 -0.49 -0.79; Ga 0.86 -1.77 0.01; Ga 1.31 1.83 -0.20; Ga -1.33 1.10 -1.63; O 0.33 1.90 -1.77; Zn -2.20 -1.38 0.40; O -0.56 -2.46 0.95; O -2.19 1.80 -0.06; O 0.48 2.66 1.23; O 1.68 -2.07 -1.63; Ga -1.35 3.02 1.13", "imaginary_wavenumber_cm⁻¹": 635, "over_the_lowest_site_eV": {"r²SCAN": 1.51, "HSE06": 1.49, "DD-PBE0": 1.5, "HISS": 1.54, "HSE06, relaxed": 1.49}, "prefactor_from_r²SCAN's_lowest_site_THz": {"100 °C": 16.0, "200 °C": 8.6, "300 °C": 5.8, "400 °C": 4.4}, "share_of_the_network's_resistance_in_r²SCAN": {"100 °C": "4%", "400 °C": "4%"}, "sets_the_barrier_in": ["HSE06", "HSE06, relaxed"]}, {"step": "the proton moves to another O", "top": "a saddle", "sites": ["InGaZn2", "In2Zn2"], "H_moves_Å": 2.47, "film's_change": {"furthest_move": "Zn by 1.39 Å", "move_over_0.5_Å": "1 Zn and 2 O", "bonds_broken": "3 Zn–O", "bonds_made": "1 In–O and 3 Zn–O"}, "hydrogen": [{"nearest_O_Å": 1.175, "next_O_Å": 1.3, "between_those_O_Å": 2.42, "nearest_O's_metals": "Ga at 1.88 Å (4 O), In at 2.11 Å (5 O), Zn at 2.12 Å (5 O)", "Bader_charge_e": 0.6}], "atoms_within_3.5_Å_of_the_moving_H_xyz": "H 0.00 0.00 0.00; O -1.14 -0.30 0.01; O 1.07 0.63 0.39; Zn -0.51 0.82 1.69; Zn 1.91 -0.08 -1.39; O 0.73 -1.67 -1.63; Ga -2.07 0.84 -1.16; O -0.02 -0.94 2.43; In -1.09 -2.21 0.92; In 2.26 -0.12 2.02; Zn -0.28 -0.78 -2.99; O -1.17 0.92 -2.73; O -2.28 2.30 -0.08; O 0.63 -3.35 0.61; O 1.42 0.63 -3.13", "imaginary_wavenumber_cm⁻¹": 886, "over_the_lowest_site_eV": {"r²SCAN": 1.49, "HSE06": 1.46, "DD-PBE0": 1.47, "HISS": 1.52, "HSE06, relaxed": 1.46}, "prefactor_from_r²SCAN's_lowest_site_THz": {"100 °C": 70.0, "200 °C": 32.0, "300 °C": 20.0, "400 °C": 14.0}, "share_of_the_network's_resistance_in_r²SCAN": {"100 °C": "1%", "400 °C": "4%"}, "sets_the_barrier_in": ["HISS"]}], "long-range_barrier_eV": {"r²SCAN": 1.48, "HSE06": 1.49, "DD-PBE0": 1.49, "HISS": 1.52, "HSE06, relaxed": 1.49}, "its_range_across_methods": {"eV": 0.03, "percent_of_their_mean": 2}, "that_barrier_plus_the_lowest_site's_formation_energy_eV": {"r²SCAN": 0.4, "HSE06": 0.67, "DD-PBE0": 1.14, "HISS": 1.07, "HSE06, relaxed": 0.69}, "level_(+1/−1)_between_the_lowest_forms,_with_H⁻_alone_at_−1,_from_the_conduction_edge_eV": {"r²SCAN": 0.93, "HSE06": 0.72, "DD-PBE0": 0.24, "HISS": 0.35, "HSE06, relaxed": 0.69}, "that_level_with_the_lower_of_H⁻_and_a_hydroxyl_beside_two_trapped_electrons_eV": {"r²SCAN": 0.85, "HSE06": 0.58, "DD-PBE0": 0.11, "HISS": 0.25, "HSE06, relaxed": 0.53}, "methods_agree_on_that_one's_sign": true, "diffusivity": {"100 °C": {"log10_of_D_in_cm²/s": {"r²SCAN": -20.5, "HSE06": -20.6, "DD-PBE0": -20.8, "HISS": -21.3, "HSE06, relaxed": -20.6}, "range_in_decades": 0.8, "log10_of_D_at_the_edge": "the same", "proton's_over_deuteron's_in_r²SCAN": 1.7}, "200 °C": {"log10_of_D_in_cm²/s": {"r²SCAN": -16.4, "HSE06": -16.5, "DD-PBE0": -16.6, "HISS": -17.1, "HSE06, relaxed": -16.4}, "range_in_decades": 0.7, "log10_of_D_at_the_edge": "the same", "proton's_over_deuteron's_in_r²SCAN": 1.7}, "300 °C": {"log10_of_D_in_cm²/s": {"r²SCAN": -13.7, "HSE06": -13.8, "DD-PBE0": -13.9, "HISS": -14.3, "HSE06, relaxed": -13.8}, "range_in_decades": 0.6, "log10_of_D_at_the_edge": "the same", "proton's_over_deuteron's_in_r²SCAN": 1.7}, "400 °C": {"log10_of_D_in_cm²/s": {"r²SCAN": -11.9, "HSE06": -11.9, "DD-PBE0": -12.0, "HISS": -12.4, "HSE06, relaxed": -11.9}, "range_in_decades": 0.5, "log10_of_D_at_the_edge": "the same", "proton's_over_deuteron's_in_r²SCAN": 1.7}}, "Arrhenius_fit_of_D": {"activation_energy_eV": {"r²SCAN": 1.43, "HSE06": 1.45, "DD-PBE0": 1.46, "HISS": 1.48, "HSE06, relaxed": 1.45}, "log10_of_D0_in_cm²/s": {"r²SCAN": -1.2, "HSE06": -1.0, "DD-PBE0": -1.1, "HISS": -1.3, "HSE06, relaxed": -1.0}}, "notes": ["The defect was undone at 47 minima of charge +1, and the film gained under 0.05 eV at each."], "run_times": ["rough r²SCAN relaxations of a search, in our DFT code, 52 runs (168 atoms): 48 to 169 s each on 4 vCPUs (AMD EPYC, Intel Xeon).", "rough r²SCAN searches for saddles, from guesses or nudged elastic bands, with their descents, in our DFT code, 120 runs (169 atoms): 736 to 4,103 s each on 4 vCPUs (AMD EPYC, Intel Xeon).", "rough r²SCAN searches for saddles, from guesses or nudged elastic bands, with their descents, in our DFT code, 6 runs (169 atoms): 195 to 311 s each on 8 vCPUs (AMD EPYC).", "rough r²SCAN relaxations of a search, in our DFT code (168 atoms): 82 s on 8 vCPUs (AMD EPYC).", "r²SCAN relaxation and single point, in our DFT code, 4 runs (169 atoms): 14 to 18 s each on one H200.", "single points in HSE06, DD-PBE0, HISS, with the search for lower states, in our DFT code, 15 runs (169 atoms): 38 to 61 s each on one H200.", "HSE06 relaxation and single point, in our DFT code, 4 runs (169 atoms): 23 to 27 s each on one H200.", "the whole cell's rough r²SCAN force constants, by finite differences, in our DFT code, 15 runs (169 atoms): 122 to 181 s each on one H200.", "r²SCAN saddle search and single point, in our DFT code, 11 runs (169 atoms): 13 to 23 s each on one H200.", "HSE06 saddle search and single point, in our DFT code, 11 runs (169 atoms): 26 to 40 s each on one H200.", "the molecule H₂ in each method, in our DFT code (2 atoms): 68 s on one H200.", "r²SCAN saddle search and single point, in our DFT code, 2 runs (169 atoms): 192 to 217 s each on 8 vCPUs (AMD EPYC).", "single points in HSE06, DD-PBE0, HISS, with the search for lower states, in our DFT code, 2 runs (169 atoms): 39 to 53 s each on one H100.", "HSE06 saddle search and single point, in our DFT code, 2 runs (169 atoms): 25 to 41 s each on one H100.", "the whole cell's rough r²SCAN force constants, by finite differences, in our DFT code, 2 runs (169 atoms): 130 to 145 s each on one H100."]}